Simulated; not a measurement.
{"formula": "Ga2GeO5", "space_group": "Pnnm", "property": "thermal expansion", "method": {"name": "the quasi-harmonic approximation to first order (Grüneisen's relation), by finite displacements in r²SCAN", "program": "The DFT code for the forces and stresses, with our own scripts for the phonons and their sums", "known_error": "In our test of r²SCAN on 31 insulators without moments, mostly simple and all bonded in three dimensions, which left out unsettled results, the mean coefficient near 300 K was typically 9% from the measured one, and nine in ten were within 20%."}, "notes": ["Wavevectors q are in the reciprocal axes of the conventional cell.", "The remaining notes are on the crystal's structure and ground state.", "The gap in r²SCAN is typically 20 to 30% too narrow, by our tests."], "caution": "Some of these results are doubtful; see the notes after them.", "structure": {"cell": {"a": 8.12, "b": 8.286, "c": 5.842}, "sites": [["Ga", "4e", 0, 0, 0.2437], ["Ga", "4g", 0.1304, 0.3601, 0], ["Ge", "4g", 0.2464, 0.7511, 0], ["O", "4g", 0.0741, 0.1367, 0], ["O", "4g", 0.1003, 0.5983, 0], ["O", "4g", 0.4309, 0.638, 0], ["O", "8h", 0.229, 0.8732, 0.2439]], "relaxed_in": "r²SCAN", "starting_structure": "a calculated one from the Materials Cloud three-dimensional crystals database, as copied in the data set Massive Atomic Diversity"}, "values": {"mean_linear_expansion_at_300_K_1e-6_per_K": null}, "ground_state": {"method": "r²SCAN", "program": "dft", "energy_above_hull_meV_per_atom": 14, "magnetic_order": "none"}, "notes_on_the_results": {"notes": ["The expansion isn't settled, since its modes vary so much over the zone that these wavevectors don't stand for them, to judge by the learned potentials PET-MAD and PET-OMat, on structures that the potentials relaxed and DFT didn't. The numbers that follow may be far off, and aren't counted as results. The phonons are frozen waves at 2 special wavevectors, in supercells of up to 64 atoms, with the crystal pulled and pushed by up to 0.8%. As a check, a set that samples the zone more coarsely (one special wavevector, in a supercell of 64 atoms) gives a mean coefficient of 6.0 × 10⁻⁶/K and a mean Grüneisen parameter of 0.95. Along an axis the two sets' coefficients differ by up to 1.1 × 10⁻⁶/K. Both sets were chosen from the lattice alone, since none of the learned potentials could guide the choice.", "At 300 K the mean linear coefficient is 5.8 × 10⁻⁶/K: 10.4 along a, 8.1 along b and −1.3 along c. The mean coefficient is 2.3 at 100 K, 4.4 at 200 K, 6.5 at 400 K, 7.0 at 500 K, 7.5 at 700 K, 7.8 at 1000 K and 7.9 at 1300 K, and averages 7.2 from 300 to 1000 K. The modes and the stiffness are kept as at 0 K, so above 300 K a real crystal's coefficient usually rises further than these do.", "At 300 K the coefficient is the mean Grüneisen parameter, 0.92, times the heat capacity, 2.42 J/(K cm³), over three times the bulk modulus, 129.4 GPa by Reuss's bound, all at the volume that zero-point motion gives at 0 K. The first two multiply to the thermal pressure coefficient, by which the pressure rises at fixed volume: 2.24 MPa/K. The full quasi-harmonic approximation, which lets the crystal soften as it swells and here, as a simplification, takes each frequency as a straight line in the strain, gives 6.0 × 10⁻⁶/K, and in insulators tends to overshoot.", "The lowest third of the modes, at 162 cm⁻¹ on average and with 46% of their kinetic energy on Ga, have a Grüneisen parameter of 0.90, and add 2.5 × 10⁻⁶/K to the mean coefficient. For the middle third (350 cm⁻¹, 63% on O) those are 0.90 and 2.0, and for the highest (697 cm⁻¹, 91% on O) 1.01 and 1.3. In the coarser set of wavevectors the parameters differ from these by up to 0.09, and the frequencies by up to 4%. Modes with a negative Grüneisen parameter cancel 4% of what the rest adds. In the coarser set that share is 4%.", "If the cell were held, the thermal pressure would grow by 2.37 along a, 2.46 along b and 1.44 along c, in MPa/K. The compliances that turn that into strain, at the volume of 0 K, are S₁₁ = 8.32, S₂₂ = 6.64, S₃₃ = 4.63, S₁₂ = −2.63, S₁₃ = −1.96 and S₂₃ = −1.34 per TPa.", "Zero-point motion changes the static crystal's volume by +0.70%, and warming to 300 K by a further +0.29%, which makes 12.41 Å³ per atom. That takes the bulk modulus from the static crystal's 133.5 GPa to 127.4. The heat capacity at 300 K is 18.0 J/(K·mol of atoms) at constant volume, and 18.1 at constant pressure.", "The calculated modes' frequencies follow, in cm⁻¹ at the volume of 0 K, with each one's Grüneisen parameter under an even pressure in brackets. At q = (0, 1/2, 0), which stands for 50.0% of the zone: 2 × 66 (0.45), 2 × 74 (2.01), 2 × 93 (3.06), 2 × 107 (2.36), 2 × 114 (1.64), 2 × 133 (−0.46), 2 × 141 (0.63), 2 × 145 (2.71), 2 × 146 (−0.71), 2 × 174 (0.16), 2 × 188 (0.53), 2 × 191 (−0.31), 2 × 207 (0.21), 2 × 218 (0.80), 2 × 239 (1.18), 2 × 254 (1.46), 2 × 260 (0.73), 2 × 271 (0.91), 2 × 277 (0.95), 2 × 285 (0.66), 2 × 296 (0.86), 2 × 300 (0.40), 2 × 326 (0.77), 2 × 328 (0.42), 2 × 348 (0.67), 2 × 360 (0.83), 2 × 387 (0.70), 2 × 389 (0.70), 2 × 411 (0.95), 2 × 443 (1.67), 2 × 464 (0.57), 2 × 481 (1.69), 2 × 483 (1.97), 2 × 531 (1.54), 2 × 552 (1.26), 2 × 566 (0.54), 2 × 601 (0.80), 2 × 634 (1.17), 2 × 654 (1.31), 2 × 695 (1.17), 2 × 734 (1.01), 2 × 750 (0.90), 2 × 751 (0.90), 2 × 787 (0.89), 2 × 814 (0.73), 2 × 822 (0.79), 2 × 846 (0.83), 2 × 937 (0.82). At q = (0, 1/2, 1/2), which stands for 50.0% of the zone: 2 × 87 (3.46), 2 × 98 (−0.47), 2 × 98 (−0.84), 2 × 117 (0.66), 2 × 121 (3.59), 2 × 133 (0.69), 2 × 135 (0.10), 2 × 177 (0.23), 2 × 179 (1.15), 2 × 194 (0.26), 2 × 216 (1.02), 2 × 216 (0.87), 2 × 222 (0.29), 2 × 232 (0.54), 2 × 234 (1.02), 2 × 241 (0.94), 2 × 244 (0.92), 2 × 261 (0.78), 2 × 272 (0.32), 2 × 277 (0.98), 2 × 281 (0.65), 2 × 304 (0.29), 2 × 309 (1.14), 2 × 316 (0.74), 2 × 324 (0.94), 2 × 342 (1.01), 2 × 384 (0.70), 2 × 399 (0.84), 2 × 432 (1.44), 2 × 461 (1.10), 2 × 483 (1.70), 2 × 492 (0.91), 2 × 495 (1.47), 2 × 525 (0.70), 2 × 538 (1.30), 2 × 556 (1.13), 2 × 600 (0.85), 2 × 622 (1.02), 2 × 645 (1.33), 2 × 692 (1.19), 2 × 734 (1.03), 2 × 757 (0.99), 2 × 777 (0.86), 2 × 806 (0.81), 2 × 811 (0.69), 2 × 817 (0.83), 2 × 836 (0.79), 2 × 935 (0.83).", "In DFT the crystal has no imaginary mode at the wavevectors that were calculated for these numbers, at the volume that it has at rest. It is stable throughout the zone in the learned potentials PET-MAD and PET-OMat, on structures that the potentials relaxed and DFT didn't. But in the learned potential PET-OMAD, which relaxes the structure in place of DFT, the crystal has an imaginary mode of 32i cm⁻¹ at rest or under a slight strain. None of the distortions that DFT tried, frozen in with nothing relaxed, lowers its energy noticeably. If it has a very soft mode after all, so few wavevectors miss what that adds. Left out are defects, melting and other changes of phase, and any anharmonicity beyond the modes' shift with strain.", "In its harmonic spectrum, by frozen waves, a mode at Γ or on the zone's boundary is too soft, beside the calculation's noise, to be sure of its frequency or that it's real."]}, "run_times": {"this_property": ["The learned potential PET-OMAD, relaxation, and quasi-harmonic phonons in supercells (32-atom unit cell): 3.5 min on 16 vCPUs (Intel Xeon).", "The learned potential PET-MAD, relaxation, and quasi-harmonic phonons in supercells (32-atom unit cell): 4.3 min on 16 vCPUs (Intel Xeon).", "The learned potential PET-OMat, relaxation, and quasi-harmonic phonons in supercells (32-atom unit cell): 2.6 min on 16 vCPUs (Intel Xeon).", "The learned potential PET-MAD, search for soft phonons and shears in small supercells, with nothing relaxed (32-atom unit cell, 8 irreducible q-points): 77 s on 4 vCPUs (AMD EPYC).", "The learned potential PET-OMat, search for soft phonons and shears in small supercells, with nothing relaxed (32-atom unit cell, 8 irreducible q-points): 77 s on 4 vCPUs (AMD EPYC).", "r²SCAN single point, 168 runs: from 13 s (64 atoms, 12 k-points) to 59 s (64 atoms, 24 k-points) on 16 vCPUs, summing to 1.9 h.", "r²SCAN single point, 45 runs: from 21 s to 33 s (both of those: 32 atoms, 54 k-points) on 4 vCPUs (AMD EPYC), summing to 18 min.", "Together these used 35 vCPU-hours."]}}